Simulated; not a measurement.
{"formula": "Ag(NH3)I", "space_group": "P2_1/m", "property": "spin–orbit splittings at the band edges", "method": {"name": "r²SCAN with spin–orbit coupling", "program": "dft", "known_error": "In our tests on 11 semiconductors with no atom heavier than tellurium, r²SCAN's split-off energies were typically 5% under the measured ones (in Carrier and Wei, arXiv:cond-mat/0403409), while its gaps are usually too narrow, and its spin splittings have had only one test against measurement (Sakano et al., arXiv:1205.3005)."}, "notes": ["The bands, and so the gap, were made self-consistent with spin–orbit coupling, with no atom moved.", "The crystal has an inversion, which with time reversal keeps every level twofold, so no band's spins are split.", "Coordinates of k are in the reciprocal axes of the conventional cell.", "The remaining notes are on the crystal's structure and ground state.", "r²SCAN+rVV10 puts Cu's and Ag's filled d levels too high, so such a compound's gap is typically 0.6 to 1.1 eV too narrow, and can close."], "structure": {"cell": {"a": 4.457, "b": 5.964, "c": 6.996, "beta": 96.27}, "sites": [["Ag", "2e", 0.1332, 0.25, 0.0219], ["N", "2e", 0.9677, 0.25, 0.3106], ["H", "2e", 0.1406, 0.25, 0.4185], ["H", "4f", 0.1627, 0.6128, 0.6722], ["I", "2e", 0.5515, 0.25, 0.7656]], "relaxed_in": "r²SCAN+rVV10", "starting_structure": "a calculated one, made by putting other elements into a structure from the Materials Project or the Crystallography Open Database and relaxing it with the learned potential PET-OMat"}, "values": {"r²SCAN_gap_without_the_coupling_eV": 2.49, "r²SCAN_gap_with_the_coupling_eV": 2.43, "valence_top_at": "near k = (0.08, 0.4, −0.23)", "conduction_bottom_at": "Γ", "valence_spin_splitting_meV": 0, "valence_spin_splitting_coefficient_α_eV_Å": 0, "conduction_spin_splitting_meV": 0, "conduction_spin_splitting_coefficient_α_eV_Å": 0}, "ground_state": {"method": "r²SCAN+rVV10", "program": "dft", "energy_above_hull_meV_per_atom": 41, "magnetic_order": "none"}, "notes_on_the_results": {"notes": ["Without the coupling, neither edge is a threefold level that lies clear of the other bands, so no split-off energy is given."]}, "run_times": {"this_property": ["r²SCAN single point, 2 runs (12 atoms): 9 s (54 k-points) and 13 s (224 k-points) on 4 vCPUs (Intel Xeon).", "r²SCAN single point with band energies (12 atoms, 54 k-points, bands at 130 k-points): 5 s on 16 vCPUs (Intel Xeon).", "r²SCAN single point with band energies, 2 runs (12 atoms, 54 k-points): 7 s (bands at 20 k-points) and 8 s (bands at 15 k-points) on 4 vCPUs (Intel Xeon).", "r²SCAN+SOC single point with band energies (12 atoms, 54 k-points, with a search for the band edges over many further k-points): 9 s on 16 vCPUs (Intel Xeon).", "Together these used 6.2 vCPU-minutes."]}}